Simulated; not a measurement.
{"property": "how strain changes a point defect's energies", "host": "hcp Ti", "formula": "Ti", "defect": "Si on a site of Ti", "symbol": "Si_Ti", "method": "Plane-wave PAW DFT, in a supercell of 96 sites with 6×6×4 k-points, Methfessel–Paxton smearing of 0.2 eV and the defect's own symmetry, at 0 K and without vibrations, dispersion or spin–orbit coupling. It started on that site and was rattled and relaxed, and no other site was searched. PBEsol relaxed the atoms to 0.005 eV/Å without strain, and to 0.01 at each strain of the series. r²SCAN and RPBE each moved the atoms again, without strain. Each method has its own lattice and elastic constants, and its cutoff's middle is 390 eV in PBEsol, 450 eV in r²SCAN and 390 eV in RPBE. Each relaxed cell was searched for lower electronic states of that symmetry. A strained one starts from the unstrained structure and magnetic order, so another form may come lower under strain. Dipoles come from the stress less the perfect supercell's, averaged over the defect's own symmetry.", "known_error": "On about 4×4×4 k-points the main method (PBEsol, or RPBE in Fe, Co and Ni) missed 63 measured volumes of solutes and vacancies in elemental metals by just over 25% of their mean size on average, with every clear sign right, which narrowly fails a mark that was set beforehand. It was worst in iron and for both vacancies that were checked, whose contractions came out about twice the measured ones. No compound was checked. The series' departures from straight lines depend on the k-mesh, and are unsure.", "definitions": "Strain and stress are positive in tension. The conventional cell's a lies along x and its b in the plane of x and y, and tensors are listed as xx, yy, zz, yz, xz and xy. The elastic dipole is minus the formation energy's slope in the strain, with the atoms' chemical potentials fixed. The relaxation volume is that energy's slope in the pressure, where 1 Å³ is 6.24 meV/GPa. It's the crystal's change of volume at a fixed number of sites. An atom's listed neighbours are only its nearest, and may leave out bonds that are over about a tenth longer. Under biaxial strain the crystal is a film on the named plane with a free face, and under uniaxial stress a bar along the named direction with free sides, both by linear elasticity.", "notes": ["In this host the slopes under biaxial strain or uniaxial stress may depend on the k-mesh. In three of eight repeats on a finer k-mesh in non-cubic metals, a single defect's slope under biaxial strain or uniaxial stress moved by 12 to 17%, while its volume held."], "host_crystal": {"space_group": "P6_3/mmc", "a_b_c_Å": {"PBEsol": [2.901, 2.901, 4.589], "r²SCAN": [2.935, 2.935, 4.637], "RPBE": [2.967, 2.967, 4.695]}, "volume_per_atom_Å3": {"PBEsol": 16.72, "r²SCAN": 17.3, "RPBE": 17.89}, "bulk_modulus_GPa": {"PBEsol": 120, "r²SCAN": 118, "RPBE": 106}, "elastic_constants_in_PBEsol_GPa": {"C11": 178, "C12": 95, "C13": 82, "C33": 201, "C44": 41, "C66": 41}}, "structure_in_PBEsol": {"point_group_within_0.04_Å": "-6m2", "in_words": "One Si has 12 Ti at 2.77 to 2.83 Å, and lies on a site of Ti, which in the perfect crystal has 12 neighbours at a mean 2.87 Å.", "nearest_atoms_Å": ["Si 0.00 0.00 0.00", "Ti 1.39 -0.80 2.25", "Ti 1.39 -0.80 -2.25", "Ti 0.00 1.61 2.25", "Ti -1.39 -0.80 2.25", "Ti 0.00 1.61 -2.25", "Ti -1.39 -0.80 -2.25", "Ti -1.44 2.44 0.00", "Ti -2.83 0.03 0.00", "Ti 1.39 -2.47 0.00", "Ti 2.83 0.03 0.00", "Ti -1.39 -2.47 0.00", "Ti 1.44 2.44 0.00"]}, "elastic_dipole_eV": {"PBEsol": [-4.8, -4.8, -5.0, 0.0, 0.0, 0.0], "r²SCAN": [-5.3, -5.3, -5.3, 0.0, 0.0, 0.0], "RPBE": [-4.9, -4.9, -4.9, 0.0, 0.0, 0.0]}, "relaxation_volume_Å3": {"PBEsol": -6.5, "r²SCAN": -7.2, "RPBE": -7.4}, "slopes_of_the_formation_energy": {"meV_per_%_of_biaxial_strain": {"(0 0 1)": {"PBEsol": 55, "r²SCAN": 65, "RPBE": 60}}, "meV_per_%_of_strain_under_uniaxial_stress": {"[1 0 0]": {"PBEsol": 16, "r²SCAN": 20, "RPBE": 18}}}, "agreement_of_the_methods": "Each of the defect's volumes and slopes has 3 methods. Of the 3 that aren't close to zero, they agree on every sign, and their range is a median 17% of the largest size.", "series_in_PBEsol": {"hydrostatic_pressure": {"volume_change_%": [-1.5, 0.0, 1.5], "pressure_GPa": [1.85, 0.0, -1.74], "defect": {"change_in_formation_energy_meV": [-74, 0, 72], "mean_distance_from_Si_to_its_12_nearest_Ti_Å": [2.786, 2.799, 2.813]}}, "biaxial_strain_on_(0 0 1)": {"strain_%": [-2.0, -1.0, 0.0, 1.0, 2.0], "stress_GPa": [-4.26, -2.1, 0.0, 2.02, 3.93], "volume_change_per_unit_strain": 1.18, "defect": {"change_in_formation_energy_meV": [-126, -59, 0, 49, 85], "mean_distance_from_Si_to_its_12_nearest_Ti_Å": [2.779, 2.79, 2.799, 2.807, 2.812]}}, "uniaxial_stress_along_[1 0 0]": {"strain_%": [-1.0, 0.0, 1.0], "stress_GPa": [-1.24, 0.0, 1.11], "volume_change_per_unit_strain": 0.34, "defect": {"change_in_formation_energy_meV": [-16, 0, 16], "mean_distance_from_Si_to_its_12_nearest_Ti_Å": [2.797, 2.799, 2.802]}}}, "run_times": ["PBEsol relaxation, in the DFT code (96 atoms): 41 s on 32 vCPUs (AMD EPYC).", "PBEsol relaxation and search for lower states of the perfect supercell, in the DFT code (96 atoms): 93 s on 32 vCPUs (AMD EPYC).", "PBEsol relaxation and search for lower states, in the DFT code (96 atoms): 322 s on 32 vCPUs (AMD EPYC).", "PBEsol relaxations and searches for lower states under strain of the perfect supercell, in the DFT code, 3 runs (96 atoms): 123 to 207 s each on 32 vCPUs (AMD EPYC).", "PBEsol relaxations and searches for lower states under strain, in the DFT code, 3 runs (96 atoms): 358 to 1,085 s each on 32 vCPUs (AMD EPYC).", "r²SCAN relaxation and search for lower states of the perfect supercell, in the DFT code (96 atoms): 90 s on 32 vCPUs (AMD EPYC).", "r²SCAN relaxation and search for lower states, in the DFT code (96 atoms): 462 s on 32 vCPUs (AMD EPYC).", "RPBE relaxation and search for lower states of the perfect supercell, in the DFT code (96 atoms): 54 s on 32 vCPUs (AMD EPYC).", "RPBE relaxation and search for lower states, in the DFT code (96 atoms): 250 s on 32 vCPUs (AMD EPYC)."]}